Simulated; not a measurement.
{"formula": "Y3IrCu3", "space_group": "C2/m", "property": "plasma frequency and Fermi velocity", "method": {"name": "r²SCAN", "program": "The DFT code and BoltzTraP2 26.3.1", "known_error": "In our tests on 28 metals, its plasma frequencies missed the measured ones by 13% in the median and were mostly too high, most of all in the magnets Fe and FeSn, at 1.7 and 2.6 times the measured."}, "notes": ["BoltzTraP2 interpolated the bands from 5096 irreducible k-points. The sums over the Fermi surface are at 300 K, without spin–orbit coupling. The plasma frequency is Drude's, unscreened. All electrons are taken to have one mean free path λ, which isn't calculated. Correlations that make electrons heavier are left out."], "structure": {"cell": {"a": 9.984, "b": 3.98, "c": 14.917, "beta": 106.38}, "sites": [["Y", "4i", 0.0362, 0, 0.3901], ["Y", "4i", 0.1073, 0, 0.9238], ["Y", "4i", 0.2479, 0, 0.2389], ["Ir", "4i", 0.2637, 0, 0.6246], ["Cu", "4i", 0.3625, 0, 0.4657], ["Cu", "4i", 0.3999, 0, 0.9243], ["Cu", "4i", 0.4668, 0, 0.7735]], "relaxed_in": "r²SCAN", "starting_structure": "a calculated one from the Alexandria database"}, "values": {"plasma_frequency_eV": 3.07, "rms_fermi_velocity_1e5_m_per_s": 3.49, "resistivity_times_mean_free_path_1e-16_ohm_m2": 19.6, "lowest_plasma_frequency_eV": 2.42, "highest_plasma_frequency_eV": 3.81, "resistivity_times_mean_free_path_along_best_axis_1e-16_ohm_m2": 12.9, "resistivity_times_mean_free_path_along_worst_axis_1e-16_ohm_m2": 28.8}, "ground_state": {"method": "r²SCAN", "program": "dft", "energy_above_hull_meV_per_atom": 81, "magnetic_order": "none"}, "notes_on_the_results": {"notes": ["The plasma frequency is 3.81 eV along b, 2.79 at 5° from c and 2.42 at 5° from the normal to the bc plane, with a root mean square of 3.07. On their own k-mesh, these sums have 0.60 states per eV and atom at the Fermi level.", "The resistivity times λ is 12.9 × 10⁻¹⁶ Ω m² along b, 24.5 at 3° from c and 28.8 at 3° from the normal to the bc plane, with a harmonic mean of 19.6."]}, "run_times": {"this_property": ["r²SCAN single point with band energies, 17 runs (14 atoms, 192 k-points): from 10 s (bands at 82 k-points) to 77 s (bands at 728 k-points) on 16 vCPUs, summing to 12 min.", "BoltzTraP2, band interpolation and Boltzmann transport, 4 runs (14 atoms, 9 bands): from 3 s (82 irreducible k-points) to 19 s (1,796 irreducible k-points) on 4 vCPUs (AMD EPYC), summing to 30 s.", "BoltzTraP2, band interpolation and Boltzmann transport (14 atoms, 9 bands, 5,096 irreducible k-points): 85 s on 32 vCPUs (AMD EPYC).", "Together these used 4.0 vCPU-hours."]}}